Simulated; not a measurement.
{"formula": "Rb3V2Br9", "space_group": "P6_3/mmc", "property": "electric field gradients and quadrupole couplings", "method": {"name": "r²SCAN+U+rVV10 (U = 1 eV on V)", "program": "dft", "known_error": "In our tests on 74 crystals, none a known magnet or with a U, 83 quadrupole couplings lay typically 10% from the measured ones, but small ones can be far off, and in four salts with nearly degenerate d orbitals Fe's Mössbauer splittings were mostly 1.6 to 3 times too large."}, "notes": ["The gradients are for atoms at rest. Vzz is the tensor's principal value of largest size. A coupling is the size of eQVzz/h, for the isotope's tabulated quadrupole moment Q (Stone, IAEA, INDC(NDS)-0833, 2021). A site's number counts its element's sites in the structure's order.", "The gradients are those of the magnetic state, whose order, uneven filling of the orbitals or slight distortion can give a site a gradient or an asymmetry that the structure's symmetry forbids. Where it makes a site's atoms differ, the largest is given. An NQR line leaves out the hyperfine field of that order, which would split it.", "The remaining notes are on the crystal's structure and ground state.", "In our tests on five chlorides and bromides, the gap in r²SCAN with a U was up to 1.5 eV too narrow.", "r²SCAN+U+rVV10 can choose the wrong magnetic order, or give one to a crystal that really has none."], "caution": "The crystal's structure or ground state is in some doubt; see the notes after the results.", "values": {"sites": {"Rb1": {"Vzz_1e21_V_per_m2": -0.72, "asymmetry": 0.0, "isotope": "87Rb", "quadrupole_coupling_size_MHz": 2.31, "highest_NQR_line_MHz": 1.16}, "Rb2": {"Vzz_1e21_V_per_m2": 1.78, "asymmetry": 0.0, "isotope": "87Rb", "quadrupole_coupling_size_MHz": 5.75, "highest_NQR_line_MHz": 2.88}, "V": {"Vzz_1e21_V_per_m2": 7.06, "asymmetry": 0.0, "isotope": "51V", "quadrupole_coupling_size_MHz": 8.88, "highest_NQR_line_MHz": 1.9}, "Br1": {"Vzz_1e21_V_per_m2": -19.5, "asymmetry": 0.4, "Vzz_axis": "at right angles to c", "isotope": "79Br", "quadrupole_coupling_size_MHz": 145, "highest_NQR_line_MHz": 74.6}, "Br2": {"Vzz_1e21_V_per_m2": 18.7, "asymmetry": 0.31, "Vzz_axis": "towards a neighbouring V", "isotope": "79Br", "quadrupole_coupling_size_MHz": 139, "highest_NQR_line_MHz": 70.7}}}, "structure": {"cell": {"a": 7.358, "c": 18.409}, "sites": [["Rb", "2b", 0, 0, 0.25], ["Rb", "4f", "1/3", "2/3", 0.0733], ["V", "4f", "1/3", "2/3", 0.6572], ["Br", "6h", 0.5072, 0.0144, 0.25], ["Br", "12k", 0.1688, 0.3376, 0.5874]], "relaxed_in": "r²SCAN+U+rVV10 (U = 1 eV on V)", "starting_structure": "a calculated one from the Materials Project"}, "ground_state": {"method": "r²SCAN+U+rVV10", "program": "dft", "energy_above_hull_meV_per_atom": 0, "magnetic_order": "ferromagnetic", "kind_of_order_is_decided_in_this_method": false}, "notes_on_the_results": {"notes": ["By Löwdin's projections, Br1's p orbital along the axis of Vzz holds 1.95 electrons, and the two across it 1.78 each on average; Br2's p orbital along the axis of Vzz holds 1.70 electrons, and the two across it 1.91 each on average. These counts move charge from anions to cations, so they compare only between sites with like neighbours, and to about 0.03 electron. In our tests such counts followed large changes of a gradient, but not always those of about 10%.", "The remaining notes are on the crystal's structure and ground state.", "The magnetic order is undecided, since the lowest states are too close to rank with confidence.", "The gap depends on the order: in r²SCAN+U+rVV10 and on the same k-points, another state, with opposed spins and no net moment, has a gap that is 0.22 eV wider.", "The electrons with a U may settle in several states, and this is the lowest that a search found in this cell."]}, "run_times": {"this_property": ["r²SCAN+U+rVV10 single point with electric field gradients (28 atoms, 72 k-points, spin-polarised): 43 s on 16 vCPUs (AMD EPYC).", "r²SCAN+U+rVV10 single point (28 atoms, 72 k-points, spin-polarised): 56 s on 16 vCPUs (AMD EPYC).", "Together these used 26 vCPU-minutes."]}}